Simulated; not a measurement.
{"formula": "RbI", "space_group": "Fm-3m", "property": "sound speeds, the Debye temperature, and rough estimates of the thermal conductivity", "method": {"name": "Christoffel's equation for sound, starting from the crystal as relaxed in revPBE+D3", "program": "dft", "run_in": "revPBE+D3", "by_quantity": ["Debye temperature, longitudinal speed of sound, transverse speed of sound: revPBE+D3, from the elastic constants"], "in_general": "The elastic constants, from strained cells in the ground state's own method, give the speeds and the Debye temperature. Cahill's model gives the conductivity of a glass, and Slack's formula a rough one for the crystal, with no scattering calculated and the anharmonicity guessed from Poisson's ratio. In our test on 51 measured crystals, with r²SCAN's elastic constants, Slack's was typically off by a factor of 2.6, either way. The ground state's own program gives the stresses. Our own scripts fit the elastic constants to them, and apply the published formulas."}, "values": {"longitudinal_sound_speed_of_a_polycrystal_in_km/s": 2.16, "shear_sound_speed_of_a_polycrystal_in_km/s": 1.17, "Debye_mean_of_the_sound_speeds_in_km/s": 1.18, "highest_sound_speed_in_any_direction_in_km/s": 2.78, "lowest_sound_speed_in_any_direction_in_km/s": 0.77, "acoustic_impedance_of_a_polycrystal_in_MRayl": 7.6, "Debye_temperature_from_the_elastic_constants_in_K": 95, "least_lattice_thermal_conductivity_at_300_K_by_Cahill's_model_in_W/(m_K)": 0.18, "lattice_thermal_conductivity_at_300_K_by_Slack's_formula_in_W/(m_K)": 0.7}, "structure": {"cell": {"a": 7.382}, "sites": [["Rb", "4a", 0, 0, 0], ["I", "4b", 0.5, 0.5, 0.5]], "relaxed_in": "revPBE+D3", "starting_structure": "a measured one from the Crystallography Open Database"}, "notes_on_the_results": {"notes": ["Sound, from the elastic constants by the DFT code's revPBE+D3: in a polycrystal 2.16 km/s lengthwise and 1.17 in shear, from a bulk modulus of 10.0 GPa, a shear modulus of 4.8 GPa and a density of 3.51 g/cm³. Its acoustic impedance is 7.6 MRayl.", "The three waves' speeds in km/s are 2.78, 0.77 and 0.77 along a. Over all directions they range from 0.77 to 2.78.", "Debye temperature: 95 K, from a mean speed of 1.18 km/s, which is over the single crystal's directions and weights the slowest waves most.", "Cahill's model gives 0.18 W/(m K) at 300 K for the conductivity that its lattice would have as a glass, which is roughly the least that it could have.", "Slack's formula gives 0.73 W/(m K) at 300 K, for 2 atoms in the primitive cell and a Grüneisen parameter of 1.74, which is only guessed from Poisson's ratio, 0.29. No scattering of phonons was calculated."]}, "run_times": {"this_calculation": ["revPBE+D3 relaxation in a fixed cell for the elastic constants, 2 runs (2 atoms, 6×6×6 k-mesh, 1 step): 1 to 3 s each on 4 vCPUs (Intel Xeon)."]}}